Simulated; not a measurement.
{"formula": "CuMnInSe3", "space_group": "Cm", "property": "dielectric response", "method": {"name": "r²SCAN+rVV10 finite displacements for the vibrations and the Born charges, by forces and Berry phases, and PBEsol+U (U = 3.9 eV on Mn) perturbation theory for the electronic permittivity, at 0 K, in its magnetic order and averaged over that order's domains", "program": "dft", "known_error": "In our tests on magnetic insulators, nearly all with a U, PBEsol's electronic permittivity on its own structures was typically 17% above the measured one (17 crystals, whose mean errors ran from 5 to 40%), and in CrN, where it stood in as it does here, both permittivities were about 35% above those of one measured film."}, "notes": ["The remaining notes are on the crystal's structure and ground state.", "Without a U, the gap in r²SCAN+rVV10 of a compound with moments on an open d shell can be several times too narrow.", "r²SCAN+rVV10 can choose the wrong magnetic order, or give one to a crystal that really has none."], "caution": "Some of these results are doubtful; see the notes after them.", "values": {"static_permittivity": null, "electronic_permittivity": null, "ionic_permittivity": null, "refractive_index": null, "principal_refractive_indices": null, "birefringence": null, "reflectance_below_the_gap": null, "electronic_polarisability_Å3_per_formula_unit": null, "static_permittivity_tensor": null, "electronic_permittivity_tensor": null, "born_charges_e": null, "infrared_active_frequencies_cm-1": null, "permittivity_that_each_adds": null, "other_optical_frequencies_cm-1": null, "highest_polar_longitudinal_frequency_cm-1": null}, "structure": {"cell": {"a": 13.602, "b": 4.104, "c": 5.775, "beta": 115.13}, "sites": [["Cu", "2a", 0, 0, 0], ["Mn", "2a", 0.3407, 0, 0.3521], ["In", "2a", 0.6657, 0, 0.6893], ["Se", "2a", 0.1631, 0, 0.402], ["Se", "2a", 0.4975, 0, 0.7837], ["Se", "2a", 0.8455, 0, 0.1049]], "relaxed_in": "r²SCAN+rVV10", "starting_structure": "a calculated one, made by putting other elements into a structure from the Materials Project or the Crystallography Open Database and relaxing it with the learned potential PET-OMat"}, "ground_state": {"method": "r²SCAN+rVV10", "program": "dft", "energy_above_hull_meV_per_atom": 24, "magnetic_order": "antiferromagnetic"}, "notes_on_the_results": {"notes": ["Perturbation theory here doesn't take r²SCAN with spin, so the electronic permittivity is PBEsol+U's, on the same structure. HSE06 gave no electronic permittivity. The response to a field didn't converge with the k-points of our usual mesh, and no finer one was run. So PBEsol stood in for HSE06, with a U of 3.9 eV on Mn. In our tests PBEsol+U's value was 8 to 34% above HSE06's in seven magnets, and 81% in one with a narrow gap, so it doesn't compare well with another crystal's in HSE06.", "The numbers that follow are only as calculated, and are too unsure to count as results. In PBEsol+U the least direct gap is only 0.18 eV, under our limit of 0.3 eV, below which the response to a field may not be converged.", "Electronic permittivity ε∞, with the ions held: 11.12 along b, and from 10.22 to 10.69 in the plane of a and c, with a mean of 10.67. Well below the gap and above the vibrations, the mean gives a refractive index of 3.267, and the birefringence is 0.137.", "Born charges in e, as means over directions: Cu +0.93, Mn +1.89, In +2.81, Se1 −1.93 (principal values −2.41, −2.29 and −1.10), Se2 −1.75 (principal values −2.39, −1.59 and −1.26), Se3 −1.95 (principal values −2.32, −2.07 and −1.46).", "Static permittivity, with the ions free and the cell held: 14.3 along b, and from 12.6 to 13.1 in the plane of a and c, with a mean of 13.3. Of the 2.65 that the ions add to the mean permittivity, 0.60 comes from the vibration at 186 cm⁻¹ (kinetic energy 62% Se and 30% In), 0.59 from that at 212 cm⁻¹ (51% Se, 27% Mn and 22% In) and 0.51 from that at 201 cm⁻¹ (44% Se, 28% Mn and 24% In). The lowest vibration that adds 0.1 or more is at 56 cm⁻¹ (43% Se, 33% In and 24% Mn), and adds 0.16. The polar vibrations' mean frequency, weighted by what each adds and taken over inverse squares, is 145 cm⁻¹. That leaves out those under 56 cm⁻¹, which together add only 0.05.", "Optical vibrations at Γ, without the longitudinal shift, in cm⁻¹: 48*, 56*, 75*, 78*, 140*, 144*, 172*, 176*, 186*, 200*, 201*, 212*, 221*, 222*, 235*. Those marked * are infrared-active. The lowest optical vibration's kinetic energy is 44% Se and 38% Cu, and the highest one's 49% Se and 45% Mn. With the field that a long polar wave brings, the highest frequency in any direction is 246 cm⁻¹.", "A comparison in PBEsol, with a U of 3.9 eV on Mn, without dispersion forces, on the crystal relaxed again, gave no result. In PBEsol+U the least direct gap is only 0.15 eV, under our limit of 0.3 eV, below which the response to a field may not be converged. That relaxation, and any run in PBEsol with phonons or Berry phases, count in this record's times, but not in its values."]}, "run_times": {"this_property": ["r²SCAN+rVV10 finite-difference Γ-point phonons with their ground state (12 atoms, 144 k-points, spin-polarised): 12 min on 16 vCPUs (AMD EPYC).", "r²SCAN+rVV10 single point with Berry-phase polarisation, 37 runs (12 atoms, 210 k-points, spin-polarised): 27 s to 3.5 min each on 16 vCPUs, summing to 41 min.", "HSE06 single point (12 atoms, 36 k-points, spin-polarised): 47 s on 16 vCPUs (AMD EPYC).", "HSE06 DFPT permittivity and Born charges with their ground state (12 atoms, 36 k-points, spin-polarised): 31 min on 32 vCPUs (AMD EPYC).", "PBEsol+U single point, 6 runs (12 atoms, spin-polarised): from 12 s (24 k-points, light settings) to 26 s (48 k-points) on 4 vCPUs, summing to 1.8 min.", "PBEsol+U single point, 3 runs (12 atoms, spin-polarised): from 24 s (192 k-points) to 50 s (144 k-points) on 16 vCPUs, summing to 98 s.", "PBEsol+U search for the lowest filling of the orbitals, 3 runs (12 atoms, 8 k-points, spin-polarised, light settings): 8 to 15 s each on 4 vCPUs, summing to 32 s.", "PBEsol+U single point with band energies, 8 runs (12 atoms, 144 k-points, spin-polarised): from 17 s (bands at 23 k-points) to 75 s (bands at 250 k-points) on 16 vCPUs (AMD EPYC), summing to 4.6 min.", "PBEsol+U DFPT permittivity and Born charges with their ground state (12 atoms, 144 k-points, 510-point k-mesh for the density and further k-points of its own for the field's response, spin-polarised): 8.7 min on 32 vCPUs (Intel Xeon).", "PBEsol+U relaxation (12 atoms, 64 k-points, spin-polarised, 5 steps): 31 s on 16 vCPUs (AMD EPYC).", "Together these used 37 vCPU-hours."]}}